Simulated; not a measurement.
{"formula": "RbNiF3", "space_group": "P6_3/mmc", "property": "magnetic ordering temperature, exchange couplings and magnons", "method": {"name": "r²SCAN+U (U = 2.4 eV on Ni) fit to collinear orders' energies, with a classical Monte Carlo", "program": "The DFT code and UppASD 6.0.2", "known_error": "On oxides and fluorides with a U it was mostly too low, and came within a quarter of the measured ordering temperature for 7 of 9 in our first test but only 1 of 11 in a second, where it gave 0.1 to 2 times the measured one, and it was far too high for a ferromagnetic iodide."}, "notes": ["The couplings are from the energies of collinear orders, with the relaxed crystal held. 12 runs were made, in cells of up to 60 atoms. The k-meshes have 12 to 32 points.", "In a ferrimagnet the Curie–Weiss temperature describes only the susceptibility far above the transition, and says little about the transition itself.", "The Curie–Weiss temperature is much rougher than an ordering temperature, and can have the wrong sign where couplings compete.", "A coupling's neighbours are the number of such pairs that an atom of its first site has, on average.", "With the same couplings, quantum spins S would have mean-field and Curie–Weiss temperatures (S + 1)/S times as large as these classical ones.", "With a U the couplings and magnons may still be too strong. Classical spins order too low, which can hide that in the temperature.", "An element's sites are numbered as they come in the structure.", "The remaining notes are on the crystal's structure and ground state.", "In our tests on five chlorides and bromides, the gap in r²SCAN with a U was up to 1.5 eV too narrow. We have tested no fluoride, whose gap may be several eV too narrow.", "r²SCAN+U can choose the wrong magnetic order, or give one to a crystal that really has none."], "structure": {"cell": {"a": 5.846, "c": 14.312}, "sites": [["Rb", "2b", 0, 0, 0.25], ["Rb", "4f", "1/3", "2/3", 0.0934], ["Ni", "2a", 0, 0, 0], ["Ni", "4f", "1/3", "2/3", 0.6554], ["F", "6h", 0.5174, 0.0348, 0.25], ["F", "12k", 0.1657, 0.3314, 0.5799]], "relaxed_in": "r²SCAN+U (U = 2.4 eV on Ni)", "starting_structure": "a measured one from the Crystallography Open Database"}, "values": {"curie_temperature_K": 106, "mean_field_temperature_K": 181, "curie_weiss_temperature_K": -165, "model_keeps_the_order": true, "magnon_bandwidth_meV": 64, "spin_wave_stiffness_meV_Å2": 248, "exchange_stiffness_pJ_per_m": 0.94, "mean_spins_with_what_they_induce_μB": {"Ni1": 2.0, "Ni2": 2.0}, "chief_couplings": [{"pair": "Ni2–Ni2", "distance_Å": 2.71, "neighbours": 1, "spins": "parallel", "J_meV": 2.9}, {"pair": "Ni2–Ni2", "distance_Å": 5.58, "neighbours": 3, "spins": "parallel", "J_meV": -0.21}, {"pair": "Ni2–Ni2", "distance_Å": 5.85, "neighbours": 6, "spins": "parallel", "J_meV": -0.05}, {"pair": "Ni1–Ni2", "distance_Å": 4.04, "neighbours": 6, "spins": "opposed", "J_meV": -10.9}, {"pair": "Ni1–Ni2", "distance_Å": 5.98, "neighbours": 6, "spins": "opposed", "J_meV": 0.01}, {"pair": "Ni1–Ni1", "distance_Å": 5.85, "neighbours": 6, "spins": "parallel", "J_meV": -0.16}]}, "measured": ["The measured magnetic order is ferrimagnetic, at 4.2 K, from magnetic and optical data, on a single crystal (Shafer et al., Applied Physics Letters, 1967).", "The measured Curie temperature is 139 K, from magnetic and optical data, on a single crystal (Shafer et al., Applied Physics Letters, 1967).", "A real order can be non-collinear, or repeat over a longer distance than any of the few arrangements that are calculated.", "Measured: Curie temperature 133 K.", "Measured: Curie temperature 139 K.", "Measured: Curie-Weiss temperature -130 K (6H).", "Measured: Curie-Weiss temperature -300 K (6H, Curie-Weiss susceptibility fit).", "Measured: Curie-Weiss temperature -130 K."], "ground_state": {"method": "r²SCAN+U", "program": "dft", "energy_above_hull_meV_per_atom": 0, "magnetic_order": "ferrimagnetic"}, "notes_on_the_results": {"notes": ["They are fitted to E = −Σ J e·e over pairs of unit vectors, so a positive J favours parallel spins. There are 7 couplings, out to 6.4 Å, which take in those of longer bonds. Of the couplings, 1 is too small to tell from none, and taken as none. The fit misses the energies by 0.01 meV per spin, where those energies span 46 meV per spin.", "All of one atom's couplings add up to: Ni1 +64.6, Ni2 +34.7 meV. In such a sum each counts as positive where it favours this order. In the model, parallel spins lie 44 meV per spin above this order, with the structure held.", "In the model this order is stable against every small turn, so no spiral, canting or other order lies lower.", "The magnons are from linear spin-wave theory without anisotropy. Their stiffness is the geometric mean of three principal values that run from 120 to 350 meV Å²."]}, "run_times": {"this_property": ["r²SCAN+U single point, 5 runs (30 atoms, 32 k-points, spin-polarised): 22 to 33 s each on 4 vCPUs (AMD EPYC), summing to 2.2 min.", "r²SCAN+U single point, 7 runs (60 atoms, 12 k-points, spin-polarised): 12 to 41 s each on 16 vCPUs (AMD EPYC), summing to 2.5 min.", "UppASD, classical Heisenberg Monte Carlo temperature scan with the model's ground state and spin waves (6 spins and 50 couplings per cell, supercells of some thousands of spins): 47 s on 16 vCPUs (AMD EPYC).", "Together these used 61 vCPU-minutes."]}}